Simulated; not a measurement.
{"material": "amorphous Si₄₂C₄₁H₁₇ at 1.916 g/cm³", "nominal_atomic_percent": {"C": 41.0, "H": 17.0, "Si": 42.0}, "how_its_cells_were_made": "Learned potentials (NEPs) cooled 6 melts of about 117 atoms (starting temperature 3200 to 3600 K) at 7 to 120 K/ps, at the stated density. Of several coolings of each, the amorphous one of lowest energy was annealed by the learned potential PET-MAD. The amorphous ones were 6 from the NEP fitted to PBEsol. VASP, in r²SCAN+rVV10 without spin, then relaxed each glass's atoms at 0 K. Springs hindered gas molecules from forming while it was hot. The density is an input. So fast a quench leaves far more dangling bonds than a real film has, and the composition may really crystallise or unmix.", "cell": "Number 1 of 6. One cell's values scatter about the glass's.", "atoms_in_the_cell": {"C": 48, "H": 20, "Si": 49}, "structure": {"method": "A learned potential's quench, last relaxed in r²SCAN+rVV10 by our DFT code.", "cubic_cell_side_angstrom": 11.958, "positions_angstrom": {"C": [[8.58, 11.53, 9.17], [7.1, 4.78, 3.48], [3.41, 5.67, 6.5], [4.97, 3.37, 10.61], [4.46, 6.46, 11.34], [8.77, 9.07, 1.16], [7.41, 7.7, 11.0], [1.12, 6.61, 11.24], [7.65, 2.89, 9.16], [0.54, 5.18, 6.5], [9.61, 1.56, 4.59], [10.32, 6.6, 5.48], [4.74, 4.28, 1.66], [8.47, 10.21, 9.58], [7.33, 4.86, 0.18], [2.34, 4.04, 0.33], [6.54, 1.85, 3.41], [5.67, 9.15, 9.17], [6.12, 7.29, 1.83], [8.81, 11.95, 1.18], [7.65, 1.27, 6.53], [6.16, 10.35, 11.96], [4.6, 8.33, 6.5], [7.38, 1.68, 11.67], [7.62, 11.16, 3.81], [7.39, 7.99, 4.78], [2.15, 5.06, 3.66], [10.1, 6.75, 11.76], [11.58, 7.42, 8.16], [5.69, 5.99, 8.95], [4.85, 3.75, 4.75], [9.75, 3.57, 7.06], [6.79, 10.28, 6.91], [9.02, 6.27, 2.57], [6.5, 5.73, 6.45], [11.68, 6.85, 2.37], [10.35, 7.8, 10.6], [5.93, 0.45, 9.2], [8.37, 7.74, 7.76], [8.84, 5.59, 9.29], [2.87, 6.97, 1.91], [5.02, 3.14, 7.55], [11.15, 4.2, 4.27], [9.34, 3.12, 1.91], [4.5, 6.87, 4.34], [2.69, 4.81, 9.19], [2.17, 3.1, 6.17], [1.45, 7.72, 5.1]], "H": [[3.97, 10.91, 10.42], [11.71, 4.61, 0.69], [3.33, 1.56, 9.2], [4.03, 10.83, 7.56], [10.35, 0.86, 7.18], [4.27, 9.14, 2.74], [1.3, 8.8, 4.97], [9.58, 9.2, 5.81], [5.24, 10.45, 0.59], [1.58, 2.28, 6.6], [0.98, 9.07, 10.01], [11.61, 1.93, 2.81], [0.29, 4.1, 10.36], [3.95, 1.75, 0.7], [4.21, 1.17, 5.75], [9.45, 0.14, 9.55], [5.42, 9.87, 4.68], [1.55, 3.34, 0.63], [10.15, 0.6, 4.49], [10.25, 10.4, 3.11]], "Si": [[10.56, 5.96, 3.67], [6.8, 3.38, 10.99], [9.51, 1.85, 6.44], [6.68, 4.33, 5.28], [4.02, 3.18, 0.27], [11.72, 6.08, 0.56], [9.89, 7.14, 8.8], [8.96, 8.99, 11.01], [6.99, 8.58, 0.65], [4.01, 2.64, 5.99], [1.57, 4.81, 10.64], [5.43, 10.72, 10.19], [7.19, 11.91, 7.7], [7.34, 6.72, 3.25], [2.96, 4.94, 1.96], [3.23, 7.39, 5.76], [6.86, 2.83, 7.16], [8.42, 6.07, 11.12], [8.95, 7.84, 5.91], [5.69, 5.73, 0.77], [4.99, 5.17, 7.39], [1.43, 6.84, 3.26], [6.39, 0.24, 2.75], [4.71, 2.11, 9.13], [4.46, 7.65, 2.69], [4.38, 5.09, 9.96], [10.72, 4.74, 6.05], [0.06, 6.97, 6.39], [5.85, 7.27, 5.58], [0.19, 7.81, 9.89], [7.79, 1.05, 4.58], [1.05, 4.2, 4.94], [5.05, 9.75, 7.48], [7.43, 9.21, 8.35], [3.77, 5.21, 4.7], [7.08, 11.91, 0.58], [5.7, 7.47, 10.09], [8.78, 1.74, 0.98], [7.46, 1.21, 9.9], [2.77, 6.91, 0.1], [8.3, 4.6, 1.98], [7.36, 6.16, 8.08], [9.84, 7.53, 1.52], [8.97, 10.61, 2.38], [9.03, 3.94, 8.62], [2.1, 4.69, 7.4], [5.72, 3.52, 3.13], [10.45, 2.72, 3.36], [6.9, 9.88, 4.97]]}}, "density": {"method": "It's an input.", "g_per_cm3": 1.92}, "pressure": {"method": "The static pressure at that density, in r²SCAN+rVV10 by our DFT code.", "known_error": "It was within 1.5 GPa of VASP's in 19 films. It depends on the quench, and isn't a prediction of a deposited film's stress.", "gpa": -5.6}, "thermal_conductivity": {"method": "Calculated by the harmonic theory of Allen and Feldman, in r²SCAN+rVV10 without spin, by our plane-wave PAW DFT code. That relaxed the cell's atoms again at its volume, to 0.003 eV/Å, and found its force constants by perturbation theory, at 500 eV and the k-point (¼, ¼, ¼). They were interpolated to 4×4×4 wavevectors. The long-ranged forces of the Born charges are left out in this cell, where the filled and empty levels at that k-point, which may be a defect's, lie within 0.5 eV, and the levels there are smeared by 0.05 eV. A mode's diffusivity sums its couplings to the others by the heat flux, and we gave that sum's delta function a Gaussian's standard deviation of 1.6 meV, which is four spacings of the lower half of the modes. The modes have Bose–Einstein statistics, and the structure is frozen at every temperature. Anharmonicity, the long free paths of sound waves, any electrons' heat and a film's interfaces are left out.", "known_error": "It failed its check, and can read far too low. For 17 films of silicon nitride, silicon and carbon at room temperature, it gave a median 0.7 of the measured value, and 0.4 to 1.0 for eight in ten. It told them apart no better than one constant does. Hydrogenated silicon came out at a third of the measured value, and a bulk diamond-like carbon at under a tenth. Three carbon films read 0.8 to 1.5 at room temperature, and 0.4 to 0.9 at 100 K.", "cautions": ["Some of these results are doubtful; see the notes after them."], "at_300_k_w_per_m_k": 0.788, "along_x_y_and_z_at_300_k_w_per_m_k": [0.7, 0.613, 1.05], "by_temperature_w_per_m_k": {"100 K": 0.346, "150 K": 0.519, "200 K": 0.642, "250 K": 0.727, "300 K": 0.788, "400 K": 0.863, "500 K": 0.905, "600 K": 0.93}, "notes_on_the_results": {"cautions": ["In this cell, halving or doubling the Gaussian changes the value at 100 K by 20%."]}}, "notes_on_the_results": {"remarks": ["The cells that count have small voids, as 4% of their volume lies over 2.5 Å from any atom."]}, "run_times": ["r²SCAN+rVV10 relaxation, perturbation theory and Allen–Feldman sums in our DFT code (117 atoms): 1,677 s on 16 vCPUs (AMD EPYC)."]}